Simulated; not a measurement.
{"property": "core-level binding energies and their shifts (XPS)", "surface": "bare Ru(0001)", "species": "F (fluorine atom), adsorbed whole. It is bonded to 3 Ru of the surface, in a hollow with no atom of the next layer beneath it.", "structure_from": "r²SCAN+rVV10 in our DFT code relaxed it, after a search with a learned potential. It's the lowest structure found in which the adsorbate stays whole, and its reactions, which may lead lower, weren't searched for. In that functional it lies at -4.20 eV from the clean slab and the free adsorbate.", "series": ["Core levels after adsorption of single atoms on bare Ru(0001), changing the element", "Core levels after adsorption of the radicals CH3, NH2, OH and F on bare Ru(0001), changing the element", "Core levels after adsorption of F on the close-packed faces of bare metals, changing the metal", "Core levels after adsorption of F on the metals, nitrides and oxides that meet in selective deposition, changing the surface", "Core levels after adsorption of F on Ru(0001), changing how the surface is ended"], "slab": "The slab was cut from the bulk crystal, with 4 atomic layers. The lowest 2 are held at the bulk's places. Here its cell has 64 Ru and F in all, on 1.01 nm², which makes 0.99 of the added species per nm².", "definition": "A binding energy is the energy that takes one electron out of that atom's core shell, with the other electrons relaxed and the nuclei held, as in the main line of an X-ray photoelectron spectrum (XPS). It counts from the Fermi level. For a shift from a gas, the clean face's work function is added. A shift is this line less the other, so that a positive one is a higher binding energy. Its initial-state part is the change in the depth of the shell's Kohn–Sham level without a hole, and its final-state part is the rest, which is negative where the hole is better screened. Satellites, multiplets and vibrations are left out.", "method": "Plane-wave PAW DFT in VASP 6.6.1, in r²SCAN, RPBE and PBEsol, all on that one structure, with a cutoff of 450 eV, real-space projectors, Gaussian smearing of 0.15 eV, a shifted 3×3 mesh, and the Coulomb kernel cut off across the vacuum. The PAW files are Ru and F. Each energy is the difference of two self-consistent total energies, with and without the hole (ΔSCF). The hole is spherical and has no spin, and the rest of the core is frozen. The runs have no spin. The electron goes to the Fermi level. Our own classical correction, for a charge and its mirror image with the calculated dipole, takes out the repulsion of the hole's periodic images. Charges are Bader's, from critic2, and count the hole's own. They're only a rough guide to a shift, since a hole makes its atom's basin swell, and the border between two atoms of one element moves easily. So a species' gain of Bader electrons overstates what the hole draws from the slab, most of all where its atom is bonded to the surface. A bond here is a distance within about 0.4 Å of the sum of two covalent radii.", "scale": "The calculation gives only differences, so each functional is made to match one measured line of each element, which no shift depends on: F 1s at 694.31 eV in HF gas (as given by Beach, 1985); Ru 3d5/2 at 280 eV from the Fermi level in ruthenium (as given by the X-Ray Data Booklet).", "known_errors": "Our lab check was on faces of metals, clean and with atoms or small molecules. r²SCAN missed 19 measured shifts of the substrate's own top atoms by 0.07 eV on average, or 20% of their mean size (RPBE by 0.06 eV and PBEsol by 0.06 eV), and by 0.1 at most, and had the right sign in 15 of the 15 of 0.2 eV or more. It missed 34 binding energies by 0.20 eV on average, or 0.05% (RPBE by 0.26 eV and PBEsol by 0.27 eV), and by 0.7 at most. In a change of those from one species or surface to another it missed by 0.29 eV, or 23% of the changes' mean size. That met our own marks. It had no case like this one, with such a species on this sort of substrate, so these values' errors may be larger. On the molecules by which we chose the PAW files, r²SCAN's shifts differed on average from those of all-electron PySCF, whose whole core relaxes, by 0.03 eV for F (3%; 8 molecules; 0.01 eV in the final-state part alone) and 0.34 eV for Ru (5%; 3 molecules; 0.07 eV in the final-state part alone). In tests on Al, Cu or Ru, a line moved by 0.02 eV on average and 0.07 at most with the holes twice as far apart, at the same coverage (6 holes, in PBEsol); by 0.01 eV on average and 0.02 at most with a finer k-mesh (6 holes, in PBEsol); by 0.04 eV on average and 0.14 at most with a cutoff of 600 eV and exact projectors (6 holes, in r²SCAN). At the top of a tall species the holes' distance moved one by 0.11 eV. No thicker slab of a metal was tested. No shift of a surface species from a free molecule was checked against measurements, and such a one also has the error of the face's vacuum level. The lines are for this coverage, and include the field of the species in the other cells. In three PBEsol tests outside metals, a quarter of the coverage moved a line by 0.14 to 0.37 eV, or 14 to 27% of the species' change to the vacuum level. A line also depends on its structure: bonds 0.02 Å shorter moved one molecule's Hf 4f by 0.22 eV.", "substrate": {"about": "Its own lines are of a hole in a supercell of 96 atoms of the bulk crystal, at the slab's calculated lattice. The scales' crystals have lattices of their own, so even a pure metal's line can differ a little from the one that sets its scale.", "binding_energy_eV": {"Ru 3d5/2": {"r²SCAN": 279.99, "RPBE": 280.0, "PBEsol": 279.99}}, "clean_face's_work_function_eV": {"r²SCAN": 5.05, "RPBE": 4.87, "PBEsol": 5.17}, "work_function_with_the_species_in_r²SCAN_eV": 5.18}, "lines": [{"line": "F 1s", "atom": "F1", "which_is": "F, bonded to 3 Ru of the surface", "atoms_like_it_with_itself": 1, "bond_lengths_ang": {"surface Ru": [2.22, 2.26, 2.26]}, "height_over_the_clean_face's_outermost_heavy_atom_ang": 1.6, "binding_energy_eV": {"r²SCAN": 683.15, "RPBE": 683.18, "PBEsol": 683.3}, "shifts": [{"from": "free HF's F bonded to H", "eV": {"r²SCAN": -6.11, "RPBE": -6.26, "PBEsol": -5.83}, "initial-state_part_in_r²SCAN_eV": -0.06, "final-state_part_in_r²SCAN_eV": -6.05}], "in_r²SCAN": {"bader_charge_without_and_with_the_hole_e": [-0.66, -0.05], "species'_gain_of_bader_electrons_with_the_hole": 0.4, "correction_for_the_hole's_images_already_included_eV": -0.01}}, {"line": "Ru 3d5/2", "atom": "Ru2", "which_is": "surface Ru bonded to 9 Ru, and to F of the species", "atoms_like_it_with_itself": 3, "bond_lengths_ang": {"Ru": "2.58 to 2.73", "species F": [2.26]}, "height_over_the_clean_face's_outermost_heavy_atom_ang": 0.0, "binding_energy_eV": {"r²SCAN": 279.73, "RPBE": 279.74, "PBEsol": 279.76}, "shifts": [{"from": "the substrate's own line", "eV": {"r²SCAN": -0.27, "RPBE": -0.26, "PBEsol": -0.23}, "initial-state_part_in_r²SCAN_eV": -0.19, "final-state_part_in_r²SCAN_eV": -0.08}], "in_r²SCAN": {"bader_charge_without_and_with_the_hole_e": [0.12, -0.15], "correction_for_the_hole's_images_already_included_eV": 0.0}}], "agreement_of_the_functionals": {"shifts_whose_sign_they_agree_on": 2, "shifts_whose_sign_they_disagree_on": 0, "their_mean_span": "0.23 eV, or 7% of the shifts' mean size"}, "clean_face's_top_atoms'_binding_energies_in_r²SCAN_eV": ["Ru bonded to 9 Ru, 0.0 Å deep: 279.65", "Ru bonded to 12 Ru, 2.0 Å deep: 280.16"], "structure": {"about": "In Å, with z along the outward normal. The atoms with lines are numbered, and the rest of the species and the slab's nearest atoms follow.", "cell_ang": [[10.788, 0.0, 0.0], [-5.394, 9.343, 0.0], [0.0, 0.0, 18.0]], "atoms": ["F1 0.00 0.00 0.00", "Ru2 1.36 0.76 -1.64", "Ru -1.31 0.76 -1.63", "Ru 0.02 -1.55 -1.64", "Ru 1.38 -0.80 -3.70", "Ru 0.03 1.55 -3.70", "Ru 2.73 1.55 -3.67", "Ru 2.75 -1.59 -1.64", "Ru 4.08 0.77 -1.64", "Ru 2.73 3.11 -1.64", "Ru 0.02 3.14 -1.64", "Ru -2.70 -1.59 -1.64"]}, "run_times": ["the ground state of a slab in VASP, in PBEsol and then RPBE and then r²SCAN (65 atoms): 1,276 s on 16 vCPUs (AMD EPYC).", "a core hole of a slab in VASP, in PBEsol and then RPBE and then r²SCAN, 2 runs (65 atoms): 898 to 1,786 s each on 16 vCPUs (AMD EPYC)."]}